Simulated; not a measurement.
{"formula": "Rb2TiIBr5", "space_group": "I4mm", "property": "relaxed structure and formation energy", "method": {"name": "r²SCAN+rVV10", "program": "dft"}, "notes": ["A learned potential took the relaxation's first steps, and DFT finished it. No distortion of lower symmetry was looked for, except any that an order of spins or orbitals brings, so the crystal may be unstable against one.", "The values with spin–orbit coupling rest on a further run, with no atom moved. All the others leave it out.", "The hull is built from a list of measured and predicted phases of these elements, in the same method. Most of those were relaxed by a learned potential and then loosely by DFT, which in a few left the potential's cell as it was.", "In our tests the cohesive energies of 22 transition metals missed by 0.4 eV per atom on average, and a compound carries its elements' errors in proportion.", "A label such as Br1 counts that element's sites, in the structure's order.", "Our list of phases has no other structure of this formula, so none was compared.", "The gap of a halide in r²SCAN+rVV10 is typically 25 to 35% too narrow, by our tests.", "With spin–orbit coupling a gap in r²SCAN+rVV10 is usually too narrow, so it needn't be nearer the real one than the gap without."], "structure": {"cell": {"a": 7.431, "c": 10.72}, "sites": [["Rb", "4b", 0, 0.5, 0], ["Ti", "2a", 0, 0, 0.2444], ["I", "2a", 0, 0, 0.5048], ["Br", "2a", 0, 0, 0.0104], ["Br", "8c", 0.2382, 0.2382, 0.2516]], "relaxed_in": "r²SCAN+rVV10", "before_relaxation": {"source": "a calculated one from the Alexandria database", "space_group": "I4mm", "cell": {"a": 7.696, "c": 11.045}, "sites": [["Rb", "4b", 0, 0.5, 0], ["Ti", "2a", 0, 0, 0.2431], ["I", "2a", 0, 0, 0.4992], ["Br", "2a", 0, 0, 0.0147], ["Br", "8c", 0.2317, 0.2317, 0.2499]]}}, "values": {"formation_energy_eV_per_atom": -1.628, "energy_above_hull_meV_per_atom": 6, "cohesive_energy_eV_per_atom": 3.34, "band_gap_eV": 1.3, "gap_is_direct": false, "least_direct_gap_eV": 1.33, "density_g_per_cm3": 4.18, "volume_Å3_per_atom": 32.89, "magnetic_order": "none", "formation_energy_with_spin_orbit_eV_per_atom": -1.623, "band_gap_with_spin_orbit_eV": 1.09, "least_direct_gap_with_spin_orbit_eV": 1.11, "dimensions_of_bonding": 3, "is_polar": true, "nearest_neighbours_Å": {"Ti–Br": 2.5, "Ti–I": 2.79, "Rb–I": 3.72}, "neighbours": {"Rb": "2 I at 3.72 Å and 10 Br (2 at 3.72, 4 at 3.74 and 4 at 3.77 Å) [RbI₂Br₁₀ cuboctahedron]", "Ti": "5 Br (4 at 2.50 and 1 at 2.51 Å) and 1 I at 2.79 Å [TiBr₅I octahedron]", "I": "1 Ti at 2.79 Å and 4 Rb at 3.72 Å", "Br1": "1 Ti at 2.51 Å and 4 Rb at 3.72 Å", "Br2": "1 Ti at 2.50 Å and 4 Rb (2 at 3.74 and 2 at 3.77 Å)"}, "lowest_mixture_of_other_formulas": [{"formula": "Rb2TiBr6", "space_group": "Fm-3m", "share_of_atoms": 0.833, "formation_energy_eV_per_atom": -1.71, "structure_is_by_analogy": true}, {"formula": "Rb2TiI6", "space_group": "Fm-3m", "share_of_atoms": 0.167, "formation_energy_eV_per_atom": -1.258, "structure_is_by_analogy": true}], "energy_above_that_mixture_meV_per_atom": 6}, "notes_on_the_results": {"notes": ["The formation energy is relative to bcc Rb, ω-Ti (lower in r²SCAN+rVV10 than its usual form), solid I₂ and solid Br₂.", "No moments survive from a start with parallel spins.", "The band gap is indirect, from Γ to the zone-boundary point k = (0.5, 0.5, 0). The least direct gap lies at Γ. Here k is in the reciprocal axes of the conventional cell."], "on_the_method": {"known_error": "On compounds with a large volume per atom in our tests, it missed measured formation enthalpies by 0.06 eV per atom and volumes by 1.7% on average. Its competing phases and elements may have used any of our builds. Put on one zero, their energies agreed within 0.13 meV per atom in nine of ten, but about one magnetic run in fifty ended in another state."}}, "run_times": {"relaxation_and_ground_state": ["The learned potential PET-MAD, first guess at the structure, which DFT may not use (9 atoms): 15 s on 4 vCPUs (Intel Xeon).", "r²SCAN+rVV10 single point, 3 runs (9 atoms): from 11 s (3×3×3 k-mesh, spin-polarised) to 13 s (5×5×5 k-mesh) on 4 vCPUs, summing to 35 s.", "r²SCAN+rVV10 relaxation (9 atoms, 3×3×3 k-mesh, 5 steps): 11 s on 4 vCPUs (AMD EPYC).", "r²SCAN+rVV10 single point with band energies, 2 runs (9 atoms, 3×3×3 k-mesh): 16 s (bands at 17 k-points) and 23 s (bands at 42 k-points) on 4 vCPUs (Intel Xeon).", "r²SCAN+rVV10+SOC single point with band energies, 2 runs (9 atoms, 3×3×3 k-mesh): 4 s (with a search for the band edges over many further k-points) and 8 s (bands at 9 k-points) on 16 vCPUs.", "Together these used 9.9 vCPU-minutes."]}}